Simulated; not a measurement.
{"formula": "BaSrH3Br", "space_group": "P3m1", "property": "relaxed structure and formation energy", "method": {"name": "r²SCAN", "program": "dft", "known_error": "On compounds other than oxides and halides in our tests, it missed measured formation enthalpies by 0.06 eV per atom and volumes by 1.6% on average. Its competing phases and elements may have used any of our builds. Put on one zero, their energies agreed within 0.13 meV per atom in nine of ten, but about one magnetic run in fifty ended in another state."}, "notes": ["A learned potential took the relaxation's first steps, and DFT finished it. No distortion of lower symmetry was looked for, except any that an order of spins or orbitals brings, so the crystal may be unstable against one.", "The hull is built from a list of measured and predicted phases of these elements, in the same method. Most of those were relaxed by a learned potential and then loosely by DFT, which in a few left the potential's cell as it was.", "The formation energy leaves out zero-point energy, which matters with so much hydrogen.", "A label such as H1 counts that element's sites, in the structure's order.", "Our list of phases has no other structure of this formula, so none was compared.", "The gap in r²SCAN is typically 20 to 30% too narrow, by our tests."], "structure": {"cell": {"a": 4.307, "c": 7.462}, "sites": [["Ba", "1a", 0, 0, 0], ["Sr", "1b", "1/3", "2/3", 0.3884], ["H", "1a", 0, 0, 0.3575], ["H", "1b", "1/3", "2/3", 0.061], ["H", "1c", "2/3", "1/3", 0.199], ["Br", "1c", "2/3", "1/3", 0.6834]], "relaxed_in": "r²SCAN", "before_relaxation": {"source": "a calculated one from the Open Quantum Materials Database", "space_group": "P3m1", "cell": {"a": 4.294, "c": 7.432}, "sites": [["Ba", "1a", 0, 0, 0], ["Sr", "1b", "1/3", "2/3", 0.3903], ["H", "1a", 0, 0, 0.359], ["H", "1b", "1/3", "2/3", 0.062], ["H", "1c", "2/3", "1/3", 0.2022], ["Br", "1c", "2/3", "1/3", 0.6829]]}}, "values": {"formation_energy_eV_per_atom": -1.138, "energy_above_hull_meV_per_atom": 29, "cohesive_energy_eV_per_atom": 3.17, "band_gap_eV": 2.6, "gap_is_direct": false, "least_direct_gap_eV": 2.87, "density_g_per_cm3": 4.26, "volume_Å3_per_atom": 19.98, "magnetic_order": "none", "dimensions_of_bonding": 3, "is_polar": true, "nearest_neighbours_Å": {"Sr–H": 2.44, "Ba–H": 2.53, "H–H": 2.69, "Sr–Br": 3.32}, "neighbours": {"Ba": "7 H (3 at 2.53, 1 at 2.67 and 3 at 2.90 Å) and 3 Br at 3.43 Å", "Sr": "7 H (1 at 2.44, 3 at 2.50 and 3 at 2.86 Å) and 3 Br at 3.32 Å", "H1": "3 Sr at 2.50 Å and 1 Ba at 2.67 Å", "H2": "1 Sr at 2.44 Å and 3 Ba at 2.53 Å", "H3": "6 H (3 at 2.69 and 3 at 2.75 Å), 3 Sr at 2.86 Å and 3 Ba at 2.90 Å", "Br": "3 Sr at 3.32 Å and 3 Ba at 3.43 Å"}, "shortest_distances_of_other_pairs_Å": {"Ba–Sr": 3.82}, "lowest_mixture_of_other_formulas": [{"formula": "SrH2", "space_group": "Pnma", "share_of_atoms": 0.5, "formation_energy_eV_per_atom": -0.661, "structure_is_from": "the Materials Project"}, {"formula": "BaHBr", "space_group": "P4/nmm", "share_of_atoms": 0.5, "formation_energy_eV_per_atom": -1.671, "structure_is_from": "the Materials Project"}], "energy_above_that_mixture_meV_per_atom": 29}, "notes_on_the_results": {"notes": ["Through its 7 H and 3 Br, Ba shares faces with 6 Ba and 3 Sr, edges with 3 Sr, and corners with 6 Sr. Through its 7 H and 3 Br, Sr shares faces with 3 Ba and 6 Sr, edges with 3 Ba, and corners with 6 Ba.", "The formation energy is relative to bcc Ba, fcc Sr (ferromagnetic in r²SCAN, unlike the real metal; the moments lower that metal by about 8 meV per Sr atom), H₂ molecules and solid Br₂.", "No moments survive from a start with parallel spins.", "The band gap is indirect, from A to L. The least direct gap lies at A."]}, "run_times": {"relaxation_and_ground_state": ["The learned potential PET-MAD, first guess at the structure, which DFT may not use (6 atoms): 15 s on 4 vCPUs (Intel Xeon).", "r²SCAN single point, 2 runs (6 atoms): 11 s (81 k-points, spin-polarised) and 15 s (375 k-points) on 4 vCPUs (Intel Xeon).", "r²SCAN relaxation (6 atoms, 81 k-points, 5 steps): 15 s on 4 vCPUs (Intel Xeon).", "r²SCAN single point with band energies, 2 runs (6 atoms, 81 k-points): 11 s (bands at 24 k-points) and 13 s (bands at 70 k-points) on 4 vCPUs (Intel Xeon).", "Together these used 5.3 vCPU-minutes."]}}